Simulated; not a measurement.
{"fragment": "PH3", "formula": "PH3", "face": "Rh(111)", "about": "Part of a network of reactions for the thermal atomic layer deposition of Rh on itself. The slab was cut from the crystal at rev-vdW-DF2's lattice (a = 3.811 Å), and is 6.6 Å thick, with its lowest 50% of atoms held. In rev-vdW-DF2's tests of this slab with Cl, CO and an adatom, a finer k-mesh than the energies' moved an energy of adsorption by up to 0.01 eV (0.6%), a wider cell (where the site was the same) by 0.04 eV (2.1%), and more held layers by 0.06 eV (3.0%), where the percentages are of those energies' mean size. The clean slab has no moment in rev-vdW-DF2, but r²SCAN+rVV10 has a magnetic state that is 3 meV an atom lower, which isn't used.", "method": "Plane-wave PAW DFT. rev-vdW-DF2 made the structures and vibrations, from starts that learned potentials proposed, and r²SCAN+rVV10, optB88-vdW and RPBE are single points on those structures. optB88-vdW is close kin to rev-vdW-DF2, so their agreement shows little, and RPBE has no dispersion, so it binds large fragments too weakly. A star marks what is adsorbed. Each fragment is alone in its cell on a clean face, where a film that grows is crowded and rough. Energies are electronic, with no zero-point energy unless they say so. The slab is Rh64, with its lowest 32 atoms held, in a cell of 1.01 nm² by 22.5 Å, with a dipole correction. Its k-mesh is 2×2 shifted for structures and 3×3 shifted for energies, which are extrapolated from a Gaussian smearing of 0.2 eV. Each energy had a search for lower electronic states. rev-vdW-DF2's also tested for a magnet, and the other methods have spin only where it found one. Free molecules and solids were relaxed in rev-vdW-DF2 too, in cells and meshes of their own, and each method has one cutoff for them and the slab. Atoms count as bonded within 1.22 times the sum of their covalent radii plus 0.1 Å, and hollows of different stacking aren't told apart. Wavenumbers are with the slab held still, so by the reduced mass the stretch of a bond to one of its atoms is too low, by up to about half where that atom is much the lighter.", "search": "The learned potential PET-MAD relaxed 32 starts, which were made by docking it at random sites. It then tried 16 changes to the lowest. Another learned potential relaxed 96 more starts. DFT relaxed 1 of the proposed structures.", "known_errors": ["Against 9 binding energies of H, O and small molecules on Ru, Rh and Ir, derived from measurements, the mean absolute error was 0.33 eV (29% of the mean size) in rev-vdW-DF2, 0.49 (43%) in r²SCAN+rVV10, 0.33 (29%) in optB88-vdW and 0.29 (25%) in RPBE. In rev-vdW-DF2, all of them were too strong. RPBE's error is mostly that of NH₃ and two alkanes, which it binds too weakly or not at all. In rev-vdW-DF2, 7 differences between them of over 0.2 eV (0.61 on average) were 25% off, and 100% had the right sign. So rev-vdW-DF2 missed our pass mark (0.2 eV and 25%, with differences under 50% off and 85% right in sign). Trends between faces are barely tested. No measured case had a halogen, a precursor or a large ligand, or was on Mo or a compound.", "A random 75 early fragments were searched again, about three times as hard and from another seed. In rev-vdW-DF2 that found a state over 0.1 eV lower (3% of a mean formation energy) in 6 of them, by at most 0.8 eV. The larger ones among them had had about 50 to 65 starts on PET-MAD, where later ones have 112."], "first_starts_that_became_something_else_on_PET-MAD": {"PH2* + H*": 12, "3 H* + P*": 12, "PH* + 2 H*": 1}, "adsorption_energy_eV": {"reaction": "PH3(g) → PH3*", "rev-vdW-DF2": -1.72, "r²SCAN+rVV10": -1.96, "optB88-vdW": -1.7, "RPBE": -1.14, "range": "0.82 eV, 50% of their mean size (0.26 eV without RPBE)", "signs": "agree"}, "desorption": {"about": "Whole, by detailed balance with an ideal gas, assuming that every collision sticks with no barrier, on 15 sites a nm². It may react sooner. The adsorbate's atoms vibrate harmonically on a rigid slab, with imaginary modes and those under 50 cm⁻¹ raised to that, which understates the entropy of what is loosely bound.", "°C": [200, 300, 400], "rev-vdW-DF2_zero_point_change_on_adsorbing_eV": 0.1, "free_energy_of_adsorption_at_10_Pa_eV": {"rev-vdW-DF2": [-0.56, -0.34, -0.12], "r²SCAN+rVV10": [-0.8, -0.58, -0.36], "optB88-vdW": [-0.54, -0.32, -0.1], "RPBE": [0.02, 0.24, 0.46]}, "log10_rate_constant_per_s": {"rev-vdW-DF2": [-1.8, 1.1, 3.2], "r²SCAN+rVV10": [-4.3, -1.0, 1.4], "optB88-vdW": [-1.6, 1.3, 3.3], "RPBE": [4.4, 6.2, 7.5], "range": [8.7, 7.2, 6.1], "range_without_RPBE": [2.7, 2.3, 1.9]}}, "in_rev-vdW-DF2": {"bonded": "P to 1 Rh", "bonds_to_the_slab_Å": {"P1–Rh(s)": [2.22]}, "own_bonds_Å": {"P1–H2": 1.42, "P1–H3": 1.42, "P1–H4": 1.42}, "bader_charge_e": 0.27, "bader_charges_e": {"P1": 1.63, "H2": -0.45, "H3": -0.45, "H4": -0.45}, "work_function_eV": {"clean": 5.43, "with_it": 4.74}, "d_band_centre_of_the_bonded_atoms_when_clean_eV": -1.77, "largest_move_of_a_slab_atom_Å": 0.14, "wavenumbers_cm-1": "57 60 73 313 523 526 982 1071 1072 2330 2334 2334", "structure_Å": "P1 0.00 0.00 2.36; H2 -1.22 -0.27 3.04; H3 0.37 1.19 3.04; H4 0.84 -0.91 3.06; Rh(s) 0.02 -0.01 0.14"}, "run_times": ["a search for a fragment's poses with the learned potential PET-MAD (68 atoms): 244 s on 16 vCPUs (AMD EPYC).", "relaxations with a learned potential, and not DFT (68 atoms): 5 s on one shared H100.", "rev-vdW-DF2 relaxation of a slab, 2 runs (64 to 68 atoms): 27 to 199 s each on 16 vCPUs (AMD EPYC).", "rev-vdW-DF2 single point on a slab, with a search for lower electronic states, 3 runs (64 to 68 atoms): 21 to 369 s each on 16 vCPUs (AMD EPYC).", "r²SCAN+rVV10 single point on a slab, with a search for lower electronic states, 2 runs (64 to 68 atoms): 103 to 259 s each on 16 vCPUs (AMD EPYC).", "optB88-vdW single point on a slab, with a search for lower electronic states, 2 runs (64 to 68 atoms): 43 to 77 s each on 16 vCPUs (AMD EPYC).", "RPBE single point on a slab, with a search for lower electronic states, 2 runs (64 to 68 atoms): 26 to 47 s each on 16 vCPUs (AMD EPYC).", "rev-vdW-DF2 force constants of an adsorbate by finite differences in the DFT code (68 atoms): 389 s on 16 vCPUs (AMD EPYC)."]}